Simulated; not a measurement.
{"formula": "Fe5(PO4)2(P2O7)2", "space_group": "P2_1", "property": "Bader charges", "method": {"name": "r²SCAN+U (U = 2.5 eV on Fe), with Bader's analysis of the density", "program": "our DFT code", "known_error": "In our tests on over 100 crystals, our DFT code's and VASP's mean charges of an element differed by 0.01 e in the median, and by about 0.3 e at most, in perchlorates, where our DFT code's match a calculation with all the electrons."}, "notes": ["Sites are numbered by element in the order of the structure's list, and are given only where an element's atoms differ by 0.05 e or more.", "A Bader charge is not an oxidation state: in a salt it's usually smaller, and in an alloy it also counts how the atoms share the space.", "Our own script averages the atoms' charges, and gives any maximum of the density on a bond between two like atoms of a non-metal or metalloid to those atoms.", "The remaining notes are on the crystal's structure and ground state.", "In our tests on oxides, the gap in r²SCAN with a U missed measured ones by 0.5 eV on average, and was about as often too wide as too narrow.", "r²SCAN+U can choose the wrong magnetic order, or give one to a crystal that really has none.", "With a U, an order of the d orbitals can distort a crystal far more than it really does."], "structure": {"cell": {"a": 10.44, "b": 6.799, "c": 12.436, "beta": 105.37}, "sites": [["Fe", "2a", 0.0451, 0, 0.1406], ["Fe", "2a", 0.0507, 0.7037, 0.3327], ["Fe", "2a", 0.2598, 0.7128, 0.002], ["Fe", "2a", 0.4488, 0.7215, 0.6708], ["Fe", "2a", 0.4499, 0.4364, 0.8593], ["P", "2a", 0.0254, 0.4617, 0.0847], ["P", "2a", 0.1486, 0.9003, 0.5817], ["P", "2a", 0.1686, 0.5924, 0.7406], ["P", "2a", 0.3285, 0.8434, 0.2582], ["P", "2a", 0.3507, 0.5329, 0.4178], ["P", "2a", 0.4687, 0.9688, 0.9088], ["O", "2a", 0.0194, 0.632, 0.1619], ["O", "2a", 0.0673, 0.4352, 0.7557], ["O", "2a", 0.0779, 0.2747, 0.1484], ["O", "2a", 0.0917, 0.0739, 0.6302], ["O", "2a", 0.094, 0.7077, 0.6317], ["O", "2a", 0.0937, 0.8824, 0.4572], ["O", "2a", 0.1083, 0.5135, 0.9998], ["O", "2a", 0.1106, 0.9251, 0.0058], ["O", "2a", 0.1904, 0.7301, 0.8394], ["O", "2a", 0.1925, 0.9214, 0.2662], ["O", "2a", 0.199, 0.5289, 0.379], ["O", "2a", 0.2953, 0.5102, 0.7221], ["O", "2a", 0.2988, 0.8971, 0.6198], ["O", "2a", 0.3065, 0.6968, 0.164], ["O", "2a", 0.3879, 0.9193, 0.9956], ["O", "2a", 0.3911, 0.5023, 0.0058], ["O", "2a", 0.3945, 0.7376, 0.3717], ["O", "2a", 0.4057, 0.5476, 0.542], ["O", "2a", 0.4113, 0.369, 0.3655], ["O", "2a", 0.4167, 0.1503, 0.843], ["O", "2a", 0.4241, 0.0046, 0.2466], ["O", "2a", 0.4725, 0.7896, 0.8352]], "relaxed_in": "r²SCAN+U (U = 2.5 eV on Fe)", "starting_structure": "a calculated one from the Materials Project"}, "values": {"mean_charges_e": {"Fe": 1.94, "P": 3.89, "O": -1.5}, "charges_of_unlike_sites_e": {"Fe1": 1.99, "Fe2": 2.05, "Fe3": 2.04, "Fe4": 2.07, "Fe5": 1.54, "O1": -1.52, "O2": -1.48, "O3": -1.46, "O4": -1.46, "O5": -1.6, "O6": -1.48, "O7": -1.47, "O8": -1.47, "O9": -1.51, "O10": -1.48, "O11": -1.47, "O12": -1.52, "O13": -1.49, "O14": -1.51, "O15": -1.48, "O16": -1.48, "O17": -1.6, "O18": -1.49, "O19": -1.48, "O20": -1.52, "O21": -1.52, "O22": -1.52}, "mean_basin_volumes_Å3": {"Fe": 8.3, "P": 2.8, "O": 15.6}}, "ground_state": {"method": "r²SCAN+U", "program": "our DFT code", "energy_above_hull_meV_per_atom": 19, "magnetic_order": "ferrimagnetic"}, "notes_on_the_results": {"notes": ["The basins leave out 6% of the cell, where the density is under 0.001 electrons per bohr³.", "The remaining notes are on the crystal's structure and ground state.", "The crystal's relaxation began in space group P2_1/c with 66 atoms in the primitive cell, and didn't keep that symmetry."]}, "run_times": {"this_property": ["Our DFT code, r²SCAN+U single point with Bader charges (66 atoms, 50 k-points, spin-polarised): 9.8 min on 16 vCPUs (Intel Xeon)."]}}